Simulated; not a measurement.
{"formula": "Sc4CoRh2Ga", "space_group": "R-3m", "property": "electric field gradients and quadrupole couplings", "method": {"name": "r²SCAN", "program": "dft", "known_error": "In our tests on 74 crystals, none a known magnet or with a U, 83 quadrupole couplings lay typically 10% from the measured ones, but small ones can be far off, and in four salts with nearly degenerate d orbitals Fe's Mössbauer splittings were mostly 1.6 to 3 times too large."}, "notes": ["The gradients are for atoms at rest. Vzz is the tensor's principal value of largest size. A coupling is the size of eQVzz/h, for the isotope's tabulated quadrupole moment Q (Stone, IAEA, INDC(NDS)-0833, 2021). A site's number counts its element's sites in the structure's order.", "The gradients are those of the magnetic state, whose order, uneven filling of the orbitals or slight distortion can give a site a gradient or an asymmetry that the structure's symmetry forbids. Where it makes a site's atoms differ, the largest is given. An NQR line leaves out the hyperfine field of that order, which would split it.", "The remaining notes are on the crystal's structure and ground state.", "r²SCAN puts the magnetic metals Cr, Fe and Co too low in energy beside many of their compounds, so one that has been made can seem unstable, most of all where that element is among its competing phases.", "r²SCAN can give a metal moments that are too large, or that the real one lacks, and can choose the wrong order."], "caution": "Some of these results are doubtful; see the notes after them.", "values": {"sites": {"Sc1": {"Vzz_1e21_V_per_m2": -0.18, "asymmetry": 0.0, "isotope": "45Sc", "quadrupole_coupling_size_MHz": 0.981, "highest_NQR_line_MHz": 0.21}, "Sc2": {"Vzz_1e21_V_per_m2": 0.1, "asymmetry": 0.0, "isotope": "45Sc", "quadrupole_coupling_size_MHz": 0.507, "highest_NQR_line_MHz": 0.109}, "Co": {"Vzz_1e21_V_per_m2": 0.61, "asymmetry": 0.0, "isotope": "59Co", "quadrupole_coupling_size_MHz": 6.24, "highest_NQR_line_MHz": 1.34}, "Rh": {"Vzz_1e21_V_per_m2": -0.84, "asymmetry": 0.0}, "Ga": {"Vzz_1e21_V_per_m2": -0.8, "asymmetry": 0.0, "Vzz_axis": "along c (towards a neighbouring Sc)", "isotope": "69Ga", "quadrupole_coupling_size_MHz": 3.29, "highest_NQR_line_MHz": 1.65}}}, "structure": {"cell": {"a": 4.572, "c": 22.479}, "sites": [["Sc", "6c", 0, 0, 0.1209], ["Sc", "6c", 0, 0, 0.3717], ["Co", "3a", 0, 0, 0], ["Rh", "6c", 0, 0, 0.2497], ["Ga", "3b", 0, 0, 0.5]], "relaxed_in": "r²SCAN", "starting_structure": "a calculated one from the Alexandria database"}, "ground_state": {"method": "r²SCAN", "program": "dft", "energy_above_hull_meV_per_atom": 55, "magnetic_order": "antiferromagnetic"}, "notes_on_the_results": {"notes": ["By Löwdin's projections, Ga's p orbital along the axis of Vzz holds 0.98 electrons, and the two across it 0.95 each on average. These counts move charge from anions to cations, so they compare only between sites with like neighbours, and to about 0.03 electron. In our tests an imbalance of under 0.2 electron followed the gradient poorly.", "At Sc1, Sc2, Co and Rh, a coarser mesh of k-points may change the gradient by up to a quarter, or by 0.04 × 10²¹ V/m² where it is small."]}, "run_times": {"this_property": ["r²SCAN single point with electric field gradients, 2 runs (16 atoms, spin-polarised): 31 s (432 k-points) and 50 s (784 k-points) on 16 vCPUs (AMD EPYC).", "r²SCAN single point (16 atoms, 432 k-points, spin-polarised): 39 s on 16 vCPUs (AMD EPYC).", "Together these used 32 vCPU-minutes."]}}